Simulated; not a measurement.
{"formula": "K2ZrSi3O9·H2O", "space_group": "P2_12_12_1", "property": "surface energy and band edges", "of": {"face": "(1 0 0)", "termination": "Si (out of SiO), with O at 0.17 Å, O (out of OH) at 0.37 Å, half a plane of Si2O4 at 0.65 Å, H (out of OH) at 0.91 Å, O (out of SiO) at 1.33 Å, KO2 at 1.59 Å, H at 1.86 Å, O at 2.02 Å, KSiO at 2.23 Å, Zr2O2 at 2.43 Å, KSiO at 2.62 Å, O at 2.83 Å, H at 2.99 Å, KO2 at 3.26 Å, SiO at 3.56 Å, O at 3.76 Å, OH at 3.95 Å, Si2O4 at 4.22 Å, OH at 4.50 Å, O at 4.68 Å, SiO at 4.89 Å and KO2 at 5.18 Å beneath it as cut"}, "method": {"name": "r²SCAN on a slab", "program": "dft"}, "notes": ["The cut isn't flat, but goes round some atoms.", "The slab is bare and stoichiometric. A learned potential (PET-OMat) chose its cut and starting positions, from which r²SCAN relaxed it, with its middle held.", "The remaining notes are on the crystal's structure and ground state.", "The gap in r²SCAN is typically 20 to 30% too narrow, by our tests."], "caution": "Some of these results are doubtful; see the notes after them.", "structure": {"cell": {"a": 7.187, "b": 10.27, "c": 13.339}, "sites": [["K", "4a", 0.134, 0.2183, 0.3682], ["K", "4a", 0.2155, 0.072, 0.0778], ["Zr", "4a", 0.2387, 0.5507, 0.2922], ["H", "4a", 0.0394, 0.1545, 0.6193], ["H", "4a", 0.1709, 0.2683, 0.593], ["Si", "4a", -0.0006, 0.177, 0.8282], ["Si", "4a", 0.0875, 0.865, 0.3344], ["Si", "4a", 0.2275, 0.4693, 0.0498], ["O", "4a", 0.0066, 0.9463, 0.2409], ["O", "4a", 0.0131, 0.414, 0.0609], ["O", "4a", 0.0365, 0.3302, 0.8157], ["O", "4a", 0.0638, 0.7107, 0.3166], ["O", "4a", 0.097, 0.616, 0.7702], ["O", "4a", 0.1289, 0.1828, 0.5684], ["O", "4a", 0.1372, 0.656, 0.575], ["O", "4a", 0.1931, 0.0993, 0.8549], ["O", "4a", 0.226, 0.4824, 0.4387], ["O", "4a", 0.2459, 0.4196, 0.6347]], "relaxed_in": "r²SCAN", "starting_structure": "a calculated one from the Materials Project", "slab": {"atoms": 144, "thickness_A": 14.4, "surface_cell": {"a": 10.27, "b": 13.34, "gamma": 90.0}}}, "values": {"surface_energy_J_per_m2": null, "ionisation_energy_eV": null, "electron_affinity_eV": null}, "ground_state": {"method": "r²SCAN", "program": "dft", "energy_above_hull_meV_per_atom": 0, "magnetic_order": "none"}, "notes_on_the_results": {"notes": ["More than 3.5 Å below the face, neighbouring atoms move 0.5 Å against each other as the slab relaxes, so it may no longer be a piece of this crystal. So its figures are unreliable, and none is given as a value.", "The cut breaks 10.2 K–O (2.83 to 3.43 Å), 2.9 Si–O (1.64 Å) and 2.9 Zr–O (2.05 to 2.09 Å) bonds per nm², besides 1.5 H···O (1.81 Å) hydrogen bonds, for the two new faces together."], "on_the_method": {"known_error": "None applies, since it gives no value."}}, "run_times": {"this_property": ["The learned potential PET-OMat, first guess at the structure, which DFT may not use (72 atoms): 23 s on 4 vCPUs (AMD EPYC).", "The learned potential PET-OMat, screening and relaxations of candidate slabs, 6 runs: from 10 s (at most 128 atoms) to 24 min (at most 200 atoms, 6 faces) on 16 vCPUs, summing to 49 min.", "r²SCAN relaxation in a fixed cell, 5 runs (cell with vacuum): from 3.2 min (72 atoms, 6 k-points, 18 steps) to 5.5 min (144 atoms, 6 k-points, 9 steps) on 16 vCPUs (Intel Xeon), summing to 21 min.", "r²SCAN single point, 9 runs: from 24 s (72 atoms, 4 k-points, cell with vacuum) to 2.0 min (144 atoms, 6 k-points, cell with vacuum) on 16 vCPUs, summing to 8.2 min.", "r²SCAN single point with band energies, 3 runs: from 16 s (72 atoms, 8 k-points, bands at 1 k-point) to 5.1 min (144 atoms, 6 k-points, bands at 17 k-points, cell with vacuum) on 16 vCPUs (Intel Xeon), summing to 5.7 min.", "HSE06 single point with band energies (72 atoms, 8 k-points, bands at 1 k-point): 48 s on 32 vCPUs (Intel Xeon).", "HSE06 single point (72 atoms, 4 k-points, cell with vacuum): 2.9 min on 16 vCPUs (Intel Xeon).", "Together these used 24 vCPU-hours.", "These runs were for 4 cuts of its faces together."]}}